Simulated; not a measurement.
{"formula": "C10H14O5", "space_group": "P-1", "property": "effective masses", "method": {"name": "r²SCAN+rVV10 without spin–orbit coupling or phonons, as the bare bands' conductivity masses, averaged over each edge's carriers at 300 K", "program": "The DFT code and BoltzTraP2 26.3.1"}, "notes": ["A carrier's mass is the harmonic mean over directions.", "The distance to the next band is the least at one k-point, among the states within 0.1 eV of the edge.", "Values are capped at 50 mₑ. A heavier mass is only rough, and the interpolation's noise can make it far too light.", "Coordinates of k are in the reciprocal axes of the conventional cell.", "The remaining notes are on the crystal's structure and ground state.", "In a crystal of molecules, the gap in r²SCAN+rVV10 was typically 35 to 45% narrower than by G₀W₀ in our tests."], "structure": {"cell": {"a": 6.71, "b": 6.859, "c": 12.233, "alpha": 72.54, "beta": 76.89, "gamma": 68.37}, "sites": [["C", "2i", 0.0297, 0.268, 0.3262], ["C", "2i", 0.0876, 0.2214, 0.6227], ["C", "2i", 0.1099, 0.7163, 0.8491], ["C", "2i", 0.1129, 0.7559, 0.323], ["C", "2i", 0.1509, 0.2298, 0.4967], ["C", "2i", 0.1625, 0.7, 0.7274], ["C", "2i", 0.2365, 0.6911, 0.0181], ["C", "2i", 0.2718, 0.1812, 0.6828], ["C", "2i", 0.3625, 0.6673, 0.6709], ["C", "2i", 0.3965, 0.1277, 0.857], ["H", "2i", 0.1027, 0.395, 0.2789], ["H", "2i", 0.1467, 0.7686, 0.2308], ["H", "2i", 0.1538, 0.1134, 0.3174], ["H", "2i", 0.1391, 0.8564, 0.0222], ["H", "2i", 0.1502, 0.5808, 0.0712], ["H", "2i", 0.2269, 0.356, 0.4569], ["H", "2i", 0.2443, 0.7304, 0.3687], ["H", "2i", 0.2729, 0.076, 0.4843], ["H", "2i", 0.3242, 0.1357, 0.9452], ["H", "2i", 0.3929, 0.6485, 0.046], ["H", "2i", 0.3956, 0.6618, 0.5808], ["H", "2i", 0.4737, 0.2515, 0.8176], ["H", "2i", 0.495, 0.6497, 0.7136], ["H", "2i", 0.5152, 0.9696, 0.8531], ["O", "2i", 0.0321, 0.7261, 0.5566], ["O", "2i", 0.0744, 0.2333, 0.1017], ["O", "2i", 0.2188, 0.1693, 0.7966], ["O", "2i", 0.2835, 0.6709, 0.9005], ["O", "2i", 0.4552, 0.1598, 0.6337]], "relaxed_in": "r²SCAN+rVV10", "starting_structure": "a measured one from the Crystallography Open Database"}, "values": {"electron_mass_mₑ": 3.7, "electron_masses_by_direction_mₑ": {"at 6° from the normal to the bc plane": 2.0, "at 6° from [011]": 5.5, "at 32° from the normal to the ac plane": 8.1}, "electron_density_of_states_mass_mₑ": 4.9, "effective_density_of_conduction_states_at_300_K_per_cm3": 2.8e+20, "conduction_bottom_at": "near k = (0.11, 0.27, 0.52)", "distance_to_the_next_conduction_band_eV": 0.1, "hole_mass_mₑ": 3.7, "hole_masses_by_direction_mₑ": {"at 8° from b": 1.5, "at 11° from the normal to the bc plane": 6.0, "normal to the ab plane": "over 50"}, "hole_density_of_states_mass_mₑ": 4.5, "effective_density_of_valence_states_at_300_K_per_cm3": 2.4e+20, "valence_top_at": "zone-boundary point k = (0.5, 0, 0)", "distance_to_the_next_valence_band_eV": 0.49}, "ground_state": {"method": "r²SCAN+rVV10", "program": "dft", "energy_above_hull_meV_per_atom": 246, "magnetic_order": "none"}, "notes_on_the_results": {"notes": ["Holes, whose edge lies at the zone-boundary point k = (0.5, 0, 0): 1.54 mₑ at 8° from b, 5.98 at 11° from the normal to the bc plane and 670 normal to the ab plane, with a harmonic mean of 3.67. Their density-of-states mass, with all bands and valleys, is 4.46 mₑ. At the edge's own wavevector, the next band lies 0.63 eV lower. Among the states within 0.1 eV of the edge, that vertical distance falls to about 0.49 eV.", "The remaining notes are on the crystal's structure and ground state.", "Its volume ends 8% smaller than in the measured structure from which it began. The calculation leaves out thermal and zero-point expansion."], "on_the_method": {"known_error": "We have no test on crystals of molecules or on bands as narrow as its electrons' and holes', whose masses depend strongly on the functional, and whose real carriers often hop as small polarons."}}, "run_times": {"this_property": ["r²SCAN+rVV10 single point with band energies, 6 runs (58 atoms, 24 k-points): from 9 s (bands at 1 k-point) to 66 s (bands at 320 k-points) on 16 vCPUs, summing to 3.5 min.", "BoltzTraP2, band interpolation and Boltzmann transport (58 atoms, 6 bands, 535 irreducible k-points): 6 s on 4 vCPUs (AMD EPYC).", "Together these used 56 vCPU-minutes."]}}